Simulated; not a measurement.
{"formula": "Hf2SiAs3", "space_group": "P-4m2", "property": "electric field gradients and quadrupole couplings", "method": {"name": "r²SCAN", "program": "dft", "known_error": "In our tests on 74 crystals, 83 quadrupole couplings of various elements lay typically 10% from the measured ones, and within 25% four times in five, though small ones can be far off."}, "notes": ["The gradients are for atoms at rest. Vzz is the tensor's principal value of largest size. A coupling is the size of eQVzz/h, for the isotope's tabulated quadrupole moment Q (Stone, IAEA, INDC(NDS)-0833, 2021). A site's number counts its element's sites in the structure's order.", "Spin–orbit coupling is left out, which can move the gradients at and beside Hf. In our tests it moved some heavy elements' by next to nothing, and Bi's in Bi₂Se₃ by over half."], "caution": "Some of these results are doubtful; see the notes after them.", "values": {"sites": {"Hf": {"Vzz_1e21_V_per_m2": -3.72, "asymmetry": 0.55, "isotope": "177Hf", "quadrupole_coupling_size_MHz": 303, "highest_NQR_line_MHz": 62.9}, "Si": {"Vzz_1e21_V_per_m2": -8.01, "asymmetry": 0.0}, "As1": {"Vzz_1e21_V_per_m2": -16.4, "asymmetry": 0.0, "Vzz_axis": "along c", "isotope": "75As", "quadrupole_coupling_size_MHz": 123, "highest_NQR_line_MHz": 61.7}, "As2": {"Vzz_1e21_V_per_m2": 3.89, "asymmetry": 0.14, "Vzz_axis": "along c (towards a neighbouring Hf)", "isotope": "75As", "quadrupole_coupling_size_MHz": 29.3, "highest_NQR_line_MHz": 14.7}}}, "structure": {"cell": {"a": 3.644, "c": 8.174}, "sites": [["Hf", "2g", 0, 0.5, 0.2649], ["Si", "1a", 0, 0, 0], ["As", "1b", 0.5, 0.5, 0], ["As", "2g", 0, 0.5, 0.615]], "relaxed_in": "r²SCAN", "starting_structure": "a calculated one from the Materials Project"}, "ground_state": {"method": "r²SCAN", "program": "dft", "energy_above_hull_meV_per_atom": 11, "magnetic_order": "none"}, "notes_on_the_results": {"notes": ["By Löwdin's projections, As1's p orbital along the axis of Vzz holds 1.35 electrons, and the two across it 1.09 each on average; As2's p orbital along the axis of Vzz holds 1.20 electrons, and the two across it 1.22 each on average. These counts move charge from anions to cations, so they compare only between sites with like neighbours, and to about 0.03 electron. In our tests such counts followed large changes of a gradient, but not always those of about 10%.", "At Hf and Si, a coarser mesh of k-points may change the gradient by up to a quarter, or by 0.04 × 10²¹ V/m² where it is small."]}, "run_times": {"this_property": ["r²SCAN single point with electric field gradients (6 atoms, 3,388 k-points): 22 s on 16 vCPUs (AMD EPYC).", "r²SCAN single point with electric field gradients (6 atoms, 1,690 k-points): 42 s on 4 vCPUs (AMD EPYC).", "r²SCAN single point (6 atoms, 784 k-points): 25 s on 4 vCPUs (AMD EPYC).", "Together these used 10 vCPU-minutes."]}}